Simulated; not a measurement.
{"formula": "Eu2Tc2O7", "space_group": "Fd-3m", "property": "Bader charges", "method": {"name": "r²SCAN, with Bader's analysis of the density", "program": "our DFT code", "known_error": "In our tests on over 100 crystals, our DFT code's and VASP's mean charges of an element differed by 0.01 e in the median, and by about 0.3 e at most, in perchlorates, where our DFT code's match a calculation with all the electrons."}, "notes": ["Sites are numbered by element in the order of the structure's list, and are given only where an element's atoms differ by 0.05 e or more.", "A range is over the atoms of one site, which the magnetic order or its distortion makes unlike.", "A Bader charge is not an oxidation state: in a salt it's usually smaller, and in an alloy it also counts how the atoms share the space.", "Our own script averages the atoms' charges, and gives any maximum of the density on a bond between two like atoms of a non-metal or metalloid to those atoms.", "Electrons between the atoms, as in an electride, count as an atom's unless the density has a maximum there.", "The remaining notes are on the crystal's structure and ground state.", "r²SCAN can make the volume of a compound of divalent Eu 5% too small. It also binds trivalent Eu too weakly, by about 0.6 eV for each Eu atom beyond its usual error, in our test against measurement.", "r²SCAN can give a metal moments that are too large, or that the real one lacks, and can choose the wrong order."], "caution": "The crystal's structure or ground state is in some doubt; see the notes after the results.", "values": {"mean_charges_e": {"Eu": 2.0, "Tc": 2.21, "O": -1.2}, "charges_of_unlike_sites_e": {"Tc": {"from": 2.15, "to": 2.23}, "O1": -1.34, "O2": -1.18}, "mean_basin_volumes_Å3": {"Eu": 15.2, "Tc": 10.5, "O": 12.5}}, "structure": {"origin_choice": 2, "cell": {"a": 10.36}, "sites": [["Eu", "16c", 0, 0, 0], ["Tc", "16d", 0.5, 0.5, 0.5], ["O", "8a", 0.125, 0.125, 0.125], ["O", "48f", 0.4226, 0.125, 0.125]], "relaxed_in": "r²SCAN", "starting_structure": "a guess, made by putting other elements into another crystal's structure, and relaxing or resizing it with learned potentials"}, "ground_state": {"method": "r²SCAN", "program": "our DFT code", "energy_above_hull_meV_per_atom": 0, "magnetic_order": "ferrimagnetic", "kind_of_order_is_decided_in_this_method": false}, "notes_on_the_results": {"notes": ["The remaining notes are on the crystal's structure and ground state.", "Its Eu has a moment of about 6 μB, which marks it as trivalent, or nearly so. The real trivalent ion has no moment in its ground state, since its orbital moment, which is left out here, cancels its spin. r²SCAN also puts its one empty majority-spin 4f level at or just above the Fermi level, which closes any real gap or makes it far too narrow.", "The magnetic order is undecided, since the lowest states are too close to rank with confidence.", "In its magnetic order, a distortion strains the crystal by up to 0.4% and shifts atoms by up to 0.01 Å, which is averaged out in the structure that is given.", "r²SCAN puts europium's filled 4f states too high, which often closes a gap, and then makes its magnetic order unreliable. In that functional the crystal's electrons nearly fill whole bands, so the real one may well be a semiconductor."]}, "run_times": {"this_property": ["Our DFT code, r²SCAN single point with Bader charges (22 atoms, 7×7×7 k-mesh, spin-polarised): 82 s on 16 vCPUs (Intel Xeon)."]}}